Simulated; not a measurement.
{"formula": "C22H16F6N4O8S2U", "space_group": "P-1", "property": "band gap", "method": {"name": "HSE06, without phonons or spin–orbit coupling, but for the values that name the coupling", "program": "dft", "known_error": ""}, "notes": ["The change that spin–orbit coupling makes to the gap is from HSE06 made self-consistent with it.", "Coordinates of k are in the reciprocal axes of the conventional cell."], "structure": {"cell": {"a": 5.944, "b": 9.673, "c": 11.379, "alpha": 101.45, "beta": 93.16, "gamma": 101.38}, "sites": [["N", "2i", 0.1207, 0.9003, 0.1843], ["N", "2i", 0.2727, 0.2266, 0.9507], ["H", "2i", 0.0622, 0.3323, 0.6401], ["H", "2i", 0.1789, 0.6004, 0.9634], ["H", "2i", 0.2342, 0.5206, 0.1598], ["H", "2i", 0.3169, 0.784, 0.4715], ["H", "2i", 0.3872, 0.3894, 0.7192], ["H", "2i", 0.4417, 0.0364, 0.2024], ["H", "2i", 0.4172, 0.0307, 0.6141], ["H", "2i", 0.5049, 0.7566, 0.8992], ["U", "1a", 0, 0, 0], ["C", "2i", 0.0185, 0.2028, 0.7741], ["C", "2i", 0.0491, 0.753, 0.3293], ["C", "2i", 0.2425, 0.2658, 0.8445], ["C", "2i", 0.2471, 0.3436, 0.3925], ["C", "2i", 0.2642, 0.8163, 0.3903], ["C", "2i", 0.3316, 0.9572, 0.2409], ["C", "2i", 0.34, 0.6345, 0.0206], ["C", "2i", 0.3719, 0.5913, 0.1282], ["C", "2i", 0.4101, 0.9191, 0.3443], ["C", "2i", 0.4161, 0.3586, 0.804], ["C", "2i", 0.4768, 0.2762, 0.0159], ["O", "2i", 0.0614, 0.6108, 0.7596], ["O", "2i", 0.135, 0.1905, 0.1799], ["O", "2i", 0.1576, 0.8295, 0.6768], ["O", "2i", 0.2586, 0.945, 0.9631], ["S", "2i", 0.0083, 0.2655, 0.272], ["F", "2i", 0.1858, 0.4427, 0.4771], ["F", "2i", 0.3038, 0.2415, 0.4452], ["F", "2i", 0.4337, 0.4071, 0.3478]], "relaxed_in": "r²SCAN+rVV10", "starting_structure": "a measured one from the Crystallography Open Database"}, "values": {"band_gap_eV": 3.23, "gap_type": "direct", "valence_top_at": "zone-boundary point k = (0, 0, 0.5)", "conduction_bottom_at": "zone-boundary point k = (0, 0, 0.5)", "least_direct_gap_eV": 3.23, "band_gap_with_spin_orbit_eV": 3.04, "least_direct_gap_with_spin_orbit_eV": 3.04}, "ground_state": {"method": "r²SCAN+rVV10", "program": "dft", "energy_above_hull_meV_per_atom": 299, "band_gap_eV": 2.03, "band_gap_with_spin_orbit_eV": 1.83, "magnetic_order": "none"}, "notes_on_the_results": {"notes": ["The conduction bands are as low at Γ, to within 0.01 eV.", "A uranyl group also absorbs light from about 2.5 eV (Skrodzki et al., 2018, Sci. Rep. 8, 11629), by an excitation within the group, which a band gap leaves out."]}, "run_times": {"this_property": ["HSE06 single point with band energies (59 atoms, 16 k-points, bands at 4 k-points): 5.6 min on 32 vCPUs (Intel Xeon).", "HSE06 single point with band energies (59 atoms, 6 k-points, bands at 2 k-points): 6.2 min on 16 vCPUs (Intel Xeon).", "HSE06+SOC single point with band energies (59 atoms, 6 k-points, bands at 2 k-points): 31 min on 32 vCPUs (Intel Xeon).", "Together these used 21 vCPU-hours."]}}